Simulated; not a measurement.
{"formula": "Mg2Ni2Al", "space_group": "C2/c", "property": "electric field gradients and quadrupole couplings", "method": {"name": "r²SCAN", "program": "our DFT code", "known_error": "In our tests on 74 crystals, 83 quadrupole couplings of various elements lay typically 10% from the measured ones, and within 25% four times in five, though small ones can be far off."}, "notes": ["The gradients are for atoms at rest. Vzz is the tensor's principal value of largest size. A coupling is the size of eQVzz/h, for the isotope's tabulated quadrupole moment Q (Stone, IAEA, INDC(NDS)-0833, 2021).", "The gradient at Ni is less sure than the known error says. In our repeats of gradients over 0.3 × 10²¹ V/m² that passed our other checks, our DFT code's and VASP's sizes differed by over a quarter at 17 of 48 sites of Ni and 12 of 44 of Ir, against 4% of all others."], "caution": "Some of these results are doubtful; see the notes after them.", "values": {"sites": {"Mg": {"Vzz_1e21_V_per_m2": 1.3, "asymmetry": 0.85, "isotope": "25Mg", "quadrupole_coupling_size_MHz": 6.26, "highest_NQR_line_MHz": 1.7}, "Ni": {"Vzz_1e21_V_per_m2": -3.51, "asymmetry": 0.43, "isotope": "61Ni", "quadrupole_coupling_size_MHz": 13.7, "highest_NQR_line_MHz": 7.07}, "Al": {"Vzz_1e21_V_per_m2": -3.41, "asymmetry": 0.44, "Vzz_axis": "at 18° to its shortest bond (to Ni)", "isotope": "27Al", "quadrupole_coupling_size_MHz": 12.1, "highest_NQR_line_MHz": 3.5}}}, "structure": {"cell": {"a": 8.835, "b": 5.032, "c": 7.043, "beta": 103.99}, "sites": [["Mg", "8f", 0.1509, 0.1404, 0.1492], ["Ni", "8f", 0.1337, 0.359, 0.5021], ["Al", "4e", 0, 0.6394, 0.25]], "relaxed_in": "r²SCAN", "starting_structure": "a guess, made by putting other elements into a known structure and scaling its cell"}, "ground_state": {"method": "r²SCAN", "program": "our DFT code", "energy_above_hull_meV_per_atom": 94, "magnetic_order": "none"}, "notes_on_the_results": {"notes": ["By Löwdin's projections, Al's p orbital along the axis of Vzz holds 1.04 electrons, and the two across it 1.00 each on average. These counts move charge from anions to cations, so they compare only between sites with like neighbours, and to about 0.03 electron. In our tests an imbalance of under 0.2 electron followed the gradient poorly.", "At Mg and Ni, a coarser mesh of k-points may change the gradient by up to a quarter, or by 0.04 × 10²¹ V/m² where it is small.", "Where the asymmetry is near 1, Vzz's sign and axis say little."]}, "run_times": {"this_property": ["Our DFT code, r²SCAN single point with electric field gradients, 2 runs (10 atoms): 9 s (1,280 k-points) and 16 s (2,560 k-points) on 16 vCPUs (AMD EPYC).", "Our DFT code, r²SCAN single point (10 atoms, 600 k-points): 8 s on 16 vCPUs (AMD EPYC).", "Together these used 8.8 vCPU-minutes."]}}